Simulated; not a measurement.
{"material": "amorphous SiO₂/largely crystalline HfO₂ with an oxide layer of 75% Li and 25% V", "family": "dipole layers between amorphous silica and largely crystalline hafnia", "design": {"dopant": "V", "codopant": "Li", "share": 75}, "added_cations_1e14_per_cm2": {"Li": 5.44, "V": 1.81}, "method": "Learned potentials made this structure. NEP89 quenched the two films, and PET-MAD relaxed them, and then, with every mass set to 25 u, melted the middle of the stack at 5000 K, held it at 3200 K for 4.5 ps, cooled it to 1400 K in 9 ps and then to 100 K, and relaxed it. r²SCAN at 500 eV (PAW, Γ point, dipole correction) then relaxed it for up to 12 steps, towards 0.12 eV/Å. Atoms tagged 0 stayed where the potentials put them, and those tagged 2 moved as one body. The undoped stacks' and crystalline oxides' values were calculated beforehand in the DFT code, with the same PAW files. A threshold shift is the vacuum step of a blank, which is the same stack with a layer of HfO₂, less this stack's.", "check_against_measurements": "This method missed its check: for six elements, differences between mean shifts were 0.32 V off, where 0.25 was allowed and predicting no change gives 0.44. That supports a large change's direction, and not its size. The other quantities are unchecked. No measured shift was compared for Li. No measured shift was compared for V.", "limits": "There is no silicon channel, gate metal or fixed charge, and the layer was put at the interface by hand. The potentials have no explicit long-range electrostatics. PET-MAD's energies favour large dipoles more than r²SCAN's do, so it probably exaggerates differences between layers. The slab's free faces can set its gap. The melt's height is fixed by an assumed volume for each oxide, which the added thickness mostly repeats.", "note": "This is one small glass. Its step scatters from glass to glass by 0.6 to 1.2 V, depending on the layer, so only the mean of many is a prediction. A state's shares are as the DFT code divides it among the atoms, and another division would give other shares.", "zero_of_the_shifts": "The blank only adds HfO₂ to HfO₂, which should shift nothing, yet its vacuum step lies 0.26 ± 0.05 V from that of the stack with no layer, for an unknown cause. So the zero of these shifts is unsure by about that much, and those from the blank were mostly more negative than the measured ones.", "threshold_shift_of_all_cells_V": {"mean": -0.813, "standard_error": 0.087, "cells": 126, "mean_from_the_stack_with_no_layer": -0.547}, "r2SCAN": {"vacuum_step_hafnia_less_silica_eV": -1.158, "slab_gap_eV": 2.092, "highest_filled_state_shares": {"O": 0.93, "Si": 0.05, "Hf": 0.0, "Li": 0.02, "V": 0.0}, "lowest_empty_state_shares": {"O": 0.26, "Si": 0.0, "Hf": 0.05, "Li": 0.0, "V": 0.69}, "threshold_shift_V": -0.013, "largest_force_left_eV_per_angstrom": 0.097, "dopants": {"Li": {"effective_coordination_number": 3.03, "oxygen_bond_angstrom": 1.934, "share_of_its_oxygens_on_Si": 0.47, "share_of_its_oxygens_on_Hf": 0.63}, "V": {"effective_coordination_number": 3.66, "oxygen_bond_angstrom": 1.704, "share_of_its_oxygens_on_Si": 0.12, "share_of_its_oxygens_on_Hf": 0.62}}, "Si_O_Si_bridges": 43, "oxygens_on_one_Si": 10, "O_O_bonds": 0}, "structure_from_the_learned_potentials": {"cell_angstrom": [10.5, 10.5, 28.0], "elements": "O O O O O Si Si O O O O O O O Si O O Si O O O Si Si Si Si O O Si O O O Si O Si O O O O O O O Si O O O Si O Si O O Si Si O O Si O Si O O Si Si O O O Si O Si O O Si O Si Hf Hf Hf Hf Hf O O O O Hf O O Hf O Hf Hf Hf O O O O Hf O Hf O O O O O O O O O O O O O O O Hf Hf O Hf O Hf O O O Hf O Hf O O O O Hf O Hf O Hf Hf Hf O O O O O O O O O Hf O Li O V O O Li O Li Li O Li Li O V O", "tags": "1110111100111110000111101000101100000110110110000100000100101100011000012121212121222121221112221112222122112112122122121111221111112122122122111111111111111111", "positions_angstrom": [[9.388, 0.896, 16.893], [2.646, 7.416, 10.336], [2.439, 4.533, 9.948], [6.349, 4.383, 5.786], [10.166, 0.352, 10.016], [6.741, 6.2, 10.861], [2.728, 3.049, 10.62], [7.859, 0.183, 11.589], [3.03, 7.819, 6.138], [0.044, 4.913, 8.517], [9.417, 8.648, 10.132], [9.482, 2.271, 12.456], [10.018, 9.701, 12.506], [6.333, 7.454, 11.823], [2.894, 9.777, 12.2], [4.617, 9.996, 6.307], [5.6, 1.878, 5.792], [1.66, 4.864, 8.573], [2.139, 3.711, 7.541], [1.92, 8.574, 12.76], [8.347, 6.03, 10.836], [5.181, 7.901, 12.87], [2.472, 8.769, 9.522], [7.954, 4.515, 6.05], [9.382, 5.742, 12.064], [3.749, 8.804, 8.487], [10.024, 2.492, 7.472], [2.183, 3.877, 5.92], [4.395, 0.418, 15.458], [4.959, 3.397, 7.866], [10.296, 7.038, 12.429], [10.251, 3.044, 11.278], [3.728, 3.622, 5.49], [8.817, 10.15, 6.187], [9.662, 0.844, 5.455], [1.021, 2.878, 5.324], [1.15, 9.013, 8.485], [5.957, 4.9, 11.449], [6.218, 6.417, 9.321], [2.187, 6.271, 7.978], [3.469, 2.066, 9.543], [5.482, 3.374, 11.626], [5.723, 0.973, 8.265], [6.834, 8.96, 9.216], [2.536, 10.009, 10.625], [6.803, 7.678, 8.337], [1.872, 5.429, 5.511], [10.202, 9.527, 8.969], [5.679, 7.827, 7.168], [6.19, 2.572, 12.833], [5.149, 3.364, 6.238], [10.038, 2.383, 5.844], [9.385, 9.998, 7.688], [8.171, 4.303, 7.666], [5.798, 0.552, 6.683], [5.897, 2.579, 10.26], [9.48, 3.697, 8.414], [8.848, 3.365, 5.304], [4.432, 9.219, 12.254], [4.233, 8.568, 6.973], [9.257, 10.009, 11.1], [9.334, 3.097, 9.91], [7.244, 10.468, 6.303], [8.555, 5.945, 5.534], [9.135, 7.288, 6.253], [3.846, 3.328, 11.779], [4.988, 2.232, 8.973], [8.223, 7.359, 7.612], [0.26, 7.228, 6.431], [1.817, 6.752, 6.466], [8.934, 8.699, 5.452], [0.332, 8.43, 13.081], [1.001, 1.218, 22.26], [5.313, 4.971, 18.563], [3.596, 2.969, 21.175], [8.033, 7.987, 18.195], [8.844, 6.468, 21.151], [1.036, 0.032, 18.441], [2.479, 4.717, 20.879], [6.188, 5.521, 15.358], [7.724, 4.719, 20.867], [2.419, 3.796, 17.263], [4.966, 2.973, 22.648], [7.409, 9.963, 22.685], [6.261, 1.217, 22.271], [4.12, 4.944, 16.928], [3.597, 6.47, 21.172], [4.413, 6.566, 15.311], [8.842, 9.968, 21.15], [2.153, 2.966, 22.696], [10.233, 8.378, 17.314], [8.878, 9.781, 18.985], [2.514, 2.499, 15.758], [6.261, 4.718, 22.268], [10.211, 2.968, 22.626], [1.005, 4.716, 22.261], [1.808, 10.344, 15.692], [4.163, 6.686, 13.225], [1.289, 2.497, 11.074], [5.006, 1.225, 20.689], [5.006, 8.219, 20.688], [7.41, 6.468, 22.682], [2.152, 6.469, 22.688], [3.949, 10.114, 18.974], [7.725, 8.218, 20.864], [10.253, 1.222, 20.67], [7.717, 2.744, 15.132], [3.728, 2.865, 18.764], [10.254, 8.222, 20.672], [6.375, 9.28, 18.219], [8.715, 4.205, 16.968], [6.262, 8.216, 22.266], [6.15, 9.575, 15.944], [7.409, 2.97, 22.684], [1.005, 8.219, 22.259], [3.836, 6.424, 19.095], [3.594, 9.972, 21.171], [4.965, 9.972, 22.643], [8.922, 2.9, 19.052], [2.15, 9.969, 22.692], [5.054, 1.353, 18.601], [9.027, 6.362, 18.984], [7.992, 2.336, 17.293], [2.409, 6.561, 15.325], [10.212, 6.47, 22.626], [4.965, 6.47, 22.648], [9.436, 6.193, 15.494], [4.726, 8.218, 18.583], [7.063, 0.182, 14.514], [7.978, 4.832, 15.121], [0.078, 8.382, 14.641], [10.016, 4.565, 18.534], [8.842, 2.969, 21.152], [0.625, 6.994, 16.056], [2.478, 1.221, 20.876], [10.253, 4.717, 20.674], [6.355, 6.66, 18.417], [2.48, 8.222, 20.878], [5.004, 4.723, 20.689], [6.304, 1.044, 17.022], [10.209, 9.974, 22.625], [7.725, 1.218, 20.873], [4.552, 8.152, 16.583], [7.8, 1.493, 13.249], [7.719, 8.376, 16.29], [4.028, 6.621, 9.343], [10.475, 4.616, 11.67], [2.807, 0.867, 15.003], [0.998, 5.331, 17.269], [6.291, 3.14, 18.392], [6.433, 10.173, 10.356], [8.429, 5.193, 13.233], [8.732, 7.906, 14.864], [2.565, 6.764, 12.058], [1.061, 3.204, 18.54], [1.08, 1.593, 19.383], [5.85, 1.788, 15.182], [5.717, 8.22, 14.37], [10.144, 10.094, 17.785], [2.743, 0.567, 13.182]]}, "structure_after_r2SCAN": {"cell_angstrom": [10.5, 10.5, 28.0], "elements": "O O O O O Si Si O O O O O O O Si O O Si O O O Si Si Si Si O O Si O O O Si O Si O O O O O O O Si O O O Si O Si O O Si Si O O Si O Si O O Si Si O O O Si O Si O O Si O Si Hf Hf Hf Hf Hf O O O O Hf O O Hf O Hf Hf Hf O O O O Hf O Hf O O O O O O O O O O O O O O O Hf Hf O Hf O Hf O O O Hf O Hf O O O O Hf O Hf O Hf Hf Hf O O O O O O O O O Hf O Li O V O O Li O Li Li O Li Li O V O", "tags": "1110111100111110000111101000101100000110110110000100000100101100011000012121212121222121221112221112222122112112122122121111221111112122122122111111111111111111", "positions_angstrom": [[9.46, 0.749, 16.792], [2.644, 7.392, 10.31], [2.434, 4.516, 9.948], [6.349, 4.383, 5.786], [10.18, 0.339, 10.018], [6.756, 6.13, 10.808], [2.721, 3.026, 10.605], [7.865, 0.147, 11.542], [3.03, 7.819, 6.138], [0.044, 4.913, 8.517], [9.421, 8.63, 10.114], [9.489, 2.223, 12.442], [10.029, 9.673, 12.496], [6.379, 7.374, 11.786], [2.906, 9.682, 12.179], [4.617, 9.996, 6.307], [5.6, 1.878, 5.792], [1.66, 4.864, 8.573], [2.139, 3.711, 7.541], [1.908, 8.492, 12.722], [8.359, 5.945, 10.755], [5.205, 7.798, 12.81], [2.465, 8.752, 9.512], [7.954, 4.515, 6.05], [9.368, 5.688, 12.011], [3.749, 8.804, 8.487], [10.024, 2.492, 7.472], [2.183, 3.877, 5.92], [4.42, 0.31, 15.482], [4.959, 3.397, 7.866], [10.227, 7.013, 12.388], [10.254, 3.005, 11.268], [3.728, 3.622, 5.49], [8.817, 10.15, 6.187], [9.662, 0.844, 5.455], [1.021, 2.878, 5.324], [1.15, 9.013, 8.485], [5.962, 4.836, 11.387], [6.217, 6.396, 9.284], [2.187, 6.271, 7.978], [3.45, 2.051, 9.513], [5.479, 3.32, 11.613], [5.723, 0.973, 8.265], [6.829, 8.951, 9.221], [2.54, 9.978, 10.621], [6.803, 7.678, 8.337], [1.872, 5.429, 5.511], [10.202, 9.527, 8.969], [5.679, 7.827, 7.168], [6.193, 2.521, 12.816], [5.149, 3.364, 6.238], [10.038, 2.383, 5.844], [9.385, 9.998, 7.688], [8.171, 4.303, 7.666], [5.798, 0.552, 6.683], [5.883, 2.508, 10.256], [9.48, 3.697, 8.414], [8.848, 3.365, 5.304], [4.433, 9.106, 12.214], [4.233, 8.568, 6.973], [9.269, 9.981, 11.09], [9.332, 3.08, 9.904], [7.244, 10.468, 6.303], [8.555, 5.945, 5.534], [9.135, 7.288, 6.253], [3.844, 3.284, 11.764], [4.97, 2.222, 8.962], [8.223, 7.359, 7.612], [0.26, 7.228, 6.431], [1.817, 6.752, 6.466], [8.934, 8.699, 5.452], [0.319, 8.377, 13.051], [1.066, 1.054, 22.155], [5.36, 4.817, 18.449], [3.66, 2.804, 21.07], [8.085, 7.823, 18.101], [8.909, 6.304, 21.046], [1.082, -0.152, 18.364], [2.544, 4.553, 20.774], [6.246, 5.409, 15.312], [7.789, 4.555, 20.762], [2.454, 3.665, 17.174], [5.031, 2.808, 22.543], [7.473, 9.799, 22.58], [6.325, 1.053, 22.166], [4.155, 4.808, 16.815], [3.661, 6.306, 21.067], [4.445, 6.423, 15.233], [8.907, 9.804, 21.046], [2.218, 2.802, 22.591], [10.269, 8.201, 17.253], [8.923, 9.644, 18.875], [2.523, 2.371, 15.669], [6.326, 4.554, 22.163], [10.275, 2.804, 22.522], [1.07, 4.552, 22.157], [1.837, 10.203, 15.666], [4.203, 6.564, 13.142], [1.292, 2.463, 11.063], [5.07, 1.06, 20.584], [5.071, 8.055, 20.583], [7.474, 6.304, 22.578], [2.216, 6.305, 22.583], [4.012, 9.958, 18.875], [7.79, 8.054, 20.759], [10.318, 1.058, 20.565], [7.756, 2.611, 15.058], [3.783, 2.721, 18.659], [10.318, 8.058, 20.567], [6.428, 9.099, 18.138], [8.784, 4.053, 16.872], [6.327, 8.052, 22.162], [6.205, 9.425, 15.877], [7.474, 2.805, 22.58], [1.07, 8.055, 22.154], [3.889, 6.257, 18.991], [3.659, 9.807, 21.066], [5.03, 9.807, 22.538], [8.979, 2.738, 18.95], [2.215, 9.805, 22.587], [5.101, 1.201, 18.499], [9.077, 6.2, 18.891], [8.06, 2.185, 17.21], [2.441, 6.421, 15.211], [10.276, 6.305, 22.521], [5.03, 6.306, 22.543], [9.504, 6.034, 15.399], [4.775, 8.058, 18.492], [7.062, 0.072, 14.434], [8.016, 4.697, 15.05], [0.082, 8.292, 14.611], [10.072, 4.417, 18.435], [8.907, 2.805, 21.047], [0.67, 6.853, 15.968], [2.542, 1.057, 20.772], [10.318, 4.553, 20.569], [6.412, 6.489, 18.314], [2.545, 8.058, 20.773], [5.068, 4.559, 20.584], [6.404, 0.862, 16.967], [10.274, 9.81, 22.52], [7.789, 1.054, 20.768], [4.586, 7.997, 16.502], [7.805, 1.425, 13.221], [7.777, 8.235, 16.195], [4.052, 6.65, 9.31], [10.489, 4.576, 11.665], [2.836, 0.734, 14.982], [1.048, 5.201, 17.193], [6.337, 2.987, 18.28], [6.492, 10.312, 10.22], [8.398, 5.133, 13.161], [8.762, 7.709, 14.77], [2.58, 6.681, 12.021], [1.114, 3.049, 18.446], [1.137, 1.429, 19.276], [5.869, 1.646, 15.149], [5.739, 8.104, 14.306], [10.195, 9.933, 17.68], [2.788, 0.465, 13.172]]}, "run_times": ["melt and quench of 2 cells with the learned potential PET-MAD, 64 runs (160 atoms): 2,052 to 5,844 s each on 4 vCPUs (AMD EPYC, Intel Xeon).", "r²SCAN relaxation, 127 runs (160 atoms): 99 to 671 s each on 16 vCPUs (AMD EPYC, Intel Xeon).", "HSE06 single point, 4 runs (160 atoms): 463 to 882 s each on 16 vCPUs (AMD EPYC, Intel Xeon)."]}